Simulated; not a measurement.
{"formula": "Ba2YCr2F11", "space_group": "P3_2", "property": "magnetic ground state among collinear orders", "method": {"name": "r²SCAN+U (U = 1 eV on Cr)", "program": "dft", "known_error": "On oxides and halides with a U in our tests, it told rightly whether a magnet has a net moment or is an antiferromagnet in 158 of 184, missed measured ordered moments by 0.3 μB on average, and gave an order to 10 of 11 that really have none. Its competing phases and elements may have used any of our builds. Put on one zero, their energies agreed within 0.13 meV per atom in nine of ten, but about one magnetic run in fifty ended in another state."}, "notes": ["The moments are spins alone, and a site's is that within a sphere whose radius is about 0.4 of its atom's shortest bond.", "A label such as Cr1 counts that element's sites, in the structure's order.", "In our tests on five chlorides and bromides, the gap in r²SCAN with a U was up to 1.5 eV too narrow. We have tested no fluoride, whose gap may be several eV too narrow."], "caution": "Some of these results are doubtful; see the notes after them.", "values": {"magnetic_order": "ferromagnetic", "kind_of_order_is_decided_in_this_method": false, "net_moment_μB_per_formula_unit": 8.0, "magnetisation_T": 0.4, "site_moments_μB": {"Cr1": 3.06, "Cr2": 3.08, "F6": 0.04}, "list_of_orders": [{"order": "parallel spins", "energy_meV_per_magnetic_atom": 0}, {"order": "spins opposed in none of the Cr1–Cr2 pairs at 3.41 Å, none at 3.59 Å, 2/3 at 5.58 Å and none of the Cr1–Cr1 pairs at 5.95 Å", "energy_meV_per_magnetic_atom": 0.1}, {"order": "spins opposed in none of the Cr1–Cr2 pairs at 3.41 Å, 2/3 at 3.59 Å, 2/3 at 5.58 Å and 2/3 of the Cr1–Cr1 pairs at 5.95 Å", "energy_meV_per_magnetic_atom": 1.4}, {"order": "spins opposed in all of the Cr1–Cr2 pairs at 3.41 Å, none at 3.59 Å, none at 5.58 Å and all of the Cr1–Cr1 pairs at 5.95 Å", "energy_meV_per_magnetic_atom": 4.1}]}, "structure": {"cell": {"a": 7.826, "c": 13.27}, "sites": [["Ba", "3a", -0.012, 0.1358, 0], ["Ba", "3a", 0.5055, 0.1896, 0.7978], ["Y", "3a", 0.1995, 0.5611, 0.2356], ["Cr", "3a", 0.0331, 0.3791, 0.7339], ["Cr", "3a", 0.3378, 0.2865, 0.5664], ["F", "3a", -0.0273, 0.3832, 0.1296], ["F", "3a", 0.0385, 0.2785, 0.3124], ["F", "3a", 0.0929, 0.5163, 0.6011], ["F", "3a", 0.0695, 0.1547, 0.5124], ["F", "3a", 0.062, 0.791, 0.0382], ["F", "3a", 0.1211, 0.4689, 0.8916], ["F", "3a", 0.257, 0.6439, 0.4118], ["F", "3a", 0.2905, 0.1655, 0.1423], ["F", "3a", 0.3682, 0.3349, 0.9413], ["F", "3a", 0.4691, 0.371, 0.4293], ["F", "3a", 0.599, 0.3596, 0.6188]], "relaxed_in": "r²SCAN+U (U = 1 eV on Cr)", "starting_structure": "a calculated one from the Materials Project"}, "ground_state": {"method": "r²SCAN+U", "program": "dft", "energy_above_hull_meV_per_atom": 89}, "notes_on_the_results": {"notes": ["By their coarse meshes of k-points, the list's energies can be several meV off.", "The crystal's relaxation moved far from the starting structure.", "The lowest calculated mixture of competing phases rests on the fitted energy of Cr, with which that metal's compounds are usually off by 0.1 eV for each of its atoms, and seldom by over 0.3. Alloys and other metal-rich compounds of Cr are left out in r²SCAN+U, and one of them might lower the mixture.", "The magnetic order is undecided, since the lowest states are too close to rank with confidence. One of them has opposed spins and no net moment, and the values are for another.", "This is the lowest state found from 18 collinear starts. The list's distances and energies, per Cr, are from rougher runs with fewer k-points, on the structure relaxed from parallel spins. With the full k-points, and relaxed only where that promised a gain, the best other state lies 0.1 meV per Cr higher. In the rougher runs, an opposed order at +2.1 meV per Cr has a gap in r²SCAN+U that is 0.12 eV wider than parallel spins'. The list leaves out further states, from +2.0 up.", "The electrons with a U may settle in several states, and this is the lowest that a search found in this cell."]}}